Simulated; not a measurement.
{"formula": "MnPdPtCu", "space_group": "F-43m", "property": "Bader charges", "method": {"name": "r²SCAN, with Bader's analysis of the density", "program": "our DFT code", "known_error": "In our tests on over 100 crystals, our DFT code's and VASP's mean charges of an element differed by 0.01 e in the median, and by about 0.3 e at most, in perchlorates, where our DFT code's match a calculation with all the electrons."}, "notes": ["A Bader charge is not an oxidation state: in a salt it's usually smaller, and in an alloy it also counts how the atoms share the space.", "Our own script averages the atoms' charges, and gives any maximum of the density on a bond between two like atoms of a non-metal or metalloid to those atoms.", "Electrons between the atoms, as in an electride, count as an atom's unless the density has a maximum there.", "The values leave out spin–orbit coupling.", "The remaining notes are on the crystal's structure and ground state.", "r²SCAN can give a metal moments that are too large, or that the real one lacks, and can choose the wrong order."], "caution": "The crystal's structure or ground state is in some doubt; see the notes after the results.", "structure": {"cell": {"a": 6.082}, "sites": [["Mn", "4a", 0, 0, 0], ["Pd", "4c", 0.25, 0.25, 0.25], ["Pt", "4d", 0.75, 0.75, 0.75], ["Cu", "4b", 0.5, 0.5, 0.5]], "relaxed_in": "r²SCAN", "starting_structure": "a calculated one from the Alexandria database"}, "values": {"mean_charges_e": {"Mn": 1.0, "Pd": -0.38, "Pt": -0.88, "Cu": 0.26}, "mean_basin_volumes_Å3": {"Mn": 10.0, "Pd": 16.1, "Pt": 19.2, "Cu": 10.9}}, "ground_state": {"method": "r²SCAN", "program": "our DFT code", "energy_above_hull_meV_per_atom": 33, "magnetic_order": "antiferromagnetic"}, "notes_on_the_results": {"notes": ["The remaining notes are on the crystal's structure and ground state.", "A non-collinear magnetic order, of which none was calculated, is likely to be lower.", "In its magnetic order, a distortion shifts atoms by up to 0.01 Å, which is averaged out in the structure that is given."]}, "run_times": {"this_property": ["Our DFT code, r²SCAN single point with Bader charges (16 atoms, 1,024 k-points, spin-polarised): 77 s on 16 vCPUs (AMD EPYC)."]}}